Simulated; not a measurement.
{"material": "GaN with Mg on 12.5% of the cation sites and Si on 12.5% of the cation sites, stress-free", "wanted": "its permittivity, stiffness and piezoelectric constants", "series": ["GaN with 6 Mg on cation sites and 6 X on cation sites, in a cell of 48 formula units, stress-free: the element X changes", "GaN with n Mg on cation sites and n Si on cation sites, in a cell of 48 formula units, stress-free: the number n changes", "GaN with 6 X on cation sites and 6 Si on cation sites, in a cell of 48 formula units, stress-free: the element X changes"], "method": "Plane-wave PAW DFT in our DFT code, at 0 K, in a neutral periodic cell of 48 formula units, Ga36Mg6Si6N48, with a smooth cutoff centred at 570 eV (510 in HSE06). Structures were searched with the learned potential PET-MAD, and relaxed on the forces of r²SCAN+rVV10. The cations are in one fixed quasi-random arrangement. The cell's a and c are relaxed, and it keeps its hexagonal shape. Values in r²SCAN, PBEsol, LDA and HSE06 are each relaxed again in that functional, on its own lattice. Gaps are between the last filled and the first empty level on four k-points that include Γ, after a search for lower electronic states. Optical permittivities and Born charges are by perturbation theory, on k-points that our DFT code refines. The ions' harmonic response, the stiffness and the Berry phases are by finite differences on a shifted 2×2×2 k-mesh, and in HSE06 on those four points.", "definitions": "Permittivities are relative and at fixed strain, stiffnesses are at fixed field, and piezoelectric constants are the proper ones. All are those of one domain, with no part from moving walls, hopping defects or a change of phase. Axis 3 is c, from a cation to the anion that it bonds along c, and the tensors are averaged about it. d33f = e33/C33 and e31f = e31 − e33·C13/C33 are a clamped film's, kt² = e33²/(e33² + ε₀·ε33·C33), and the sound speed is the longitudinal one at open circuit. The effective polar frequency is that at which one vibration with all the Born charges' strength would give the ions' part of the permittivity. The shifts are means along axis 3, for a field or a strain along it, and linearity is tested only there. Coordinations are Hoppe's effective ones.", "known_errors": ["Mean errors of r²SCAN+rVV10 against measurements at room temperature, with marks that were set beforehand: undoped wurtzites' stiffness, 5% on 15 values (mark 10%); undoped wurtzites' piezoelectric constants, 17% on 6 values (mark 20%); undoped wurtzites' static permittivity, 8% on 5 values (mark 15%); d33 in wurtzite alloys other than AlScN, 57% on 4 values (mark 30%), which misses; their gain in d33, 37% on 6 changes with doping (mark 50%); wurtzites' optical permittivity, 12% on 11 values (mark 10%) and 37% on 5 changes with doping (mark 50%), which misses.", "For GaN alone, the sizes were off by these amounts: static permittivity +0 to +1% (2 values); stiffness −2 to +5% (5 values); optical permittivity +1% (1 value).", "Most alloys' measured values are films' or resonators', and laboratories differ by up to about half, so that error may not all be the method's. Strained films, GaN's piezoelectric constants and hosts other than AlN, GaN and ZnO weren't checked against measurements.", "Against denser k-meshes, in three alloys, the semilocal permittivities, stiffnesses and e33 moved by 0.2% at most, and the shears' e by under 2%.", "In 8 polar cells VASP, along our DFT code's patterns of shifts, differed on average by 12.6% in the ions' part of ε33, 1.2% in e33 and 0.3% in C33.", "In 12 nitride alloys, the standard deviation between two or three quasi-random arrangements was 0 to 8% in e33, 1 to 12% in d33f and 0 to 5% in ε33."], "phases": {"wurtzite": {"static_permittivity_33": {"r²SCAN+rVV10": 10.54, "r²SCAN": 10.64, "PBEsol": 11.23, "LDA": 10.78, "HSE06": 10.34}, "static_permittivity_11": {"r²SCAN+rVV10": 9.58, "r²SCAN": 9.66, "PBEsol": 10.18, "LDA": 9.8, "HSE06": 9.37}, "optical_permittivity_33": {"r²SCAN+rVV10": 5.3, "r²SCAN": 5.28, "PBEsol": 5.78, "LDA": 5.6, "HSE06": 5.02}, "optical_permittivity_11": {"r²SCAN+rVV10": 5.12, "r²SCAN": 5.11, "PBEsol": 5.57, "LDA": 5.41, "HSE06": 4.87}, "e33_C_per_m2": {"r²SCAN+rVV10": 0.88, "r²SCAN": 0.81, "PBEsol": 0.86, "LDA": 0.93, "HSE06": 0.85}, "e31_C_per_m2": {"r²SCAN+rVV10": -0.44, "r²SCAN": -0.41, "PBEsol": -0.44, "LDA": -0.47, "HSE06": -0.42}, "e15_C_per_m2": {"r²SCAN+rVV10": -0.31, "r²SCAN": -0.28, "PBEsol": -0.3, "LDA": -0.33, "HSE06": -0.3}, "d33_pm_per_V": {"r²SCAN+rVV10": 3.2, "r²SCAN": 3.0, "PBEsol": 3.4, "LDA": 3.4, "HSE06": 3.1}, "d31_pm_per_V": {"r²SCAN+rVV10": -1.6, "r²SCAN": -1.5, "PBEsol": -1.7, "LDA": -1.7, "HSE06": -1.5}, "d15_pm_per_V": {"r²SCAN+rVV10": -3.3, "r²SCAN": -3.0, "PBEsol": -3.5, "LDA": -3.6, "HSE06": -3.0}, "d33f_pm_per_V": {"r²SCAN+rVV10": 2.39, "r²SCAN": 2.23, "PBEsol": 2.48, "LDA": 2.5, "HSE06": 2.32}, "e31f_C_per_m2": {"r²SCAN+rVV10": -0.68, "r²SCAN": -0.62, "PBEsol": -0.67, "LDA": -0.73, "HSE06": -0.64}, "thickness_coupling_kt2_percent": {"r²SCAN+rVV10": 2.2, "r²SCAN": 1.9, "PBEsol": 2.1, "LDA": 2.4, "HSE06": 2.1}, "C33_GPa": {"r²SCAN+rVV10": 370, "r²SCAN": 365, "PBEsol": 348, "LDA": 372, "HSE06": 367}, "C11_GPa": {"r²SCAN+rVV10": 346, "r²SCAN": 343, "PBEsol": 325, "LDA": 346, "HSE06": 348}, "C12_GPa": {"r²SCAN+rVV10": 131, "r²SCAN": 126, "PBEsol": 123, "LDA": 133, "HSE06": 128}, "C13_GPa": {"r²SCAN+rVV10": 98, "r²SCAN": 95, "PBEsol": 94, "LDA": 101, "HSE06": 97}, "C44_GPa": {"r²SCAN+rVV10": 95, "r²SCAN": 95, "PBEsol": 88, "LDA": 93, "HSE06": 97}, "sound_speed_along_c_km_per_s": {"r²SCAN+rVV10": 8.36, "r²SCAN": 8.32, "PBEsol": 8.13, "LDA": 8.3, "HSE06": 8.34}, "gap_eV": {"r²SCAN+rVV10": 2.08, "r²SCAN": 2.08, "PBEsol": 1.59, "LDA": 1.81, "HSE06": 2.96}, "lattice_constants_A": {"r²SCAN+rVV10": [3.168, 5.141], "r²SCAN": [3.175, 5.152], "PBEsol": [3.174, 5.154], "LDA": [3.145, 5.109], "HSE06": [3.174, 5.144]}, "what_explains_them_in_r²SCAN+rVV10": {"c_over_a": 1.623, "mean_u": 0.3777, "least_and_most_buckling_of_a_column_A": [0.53, 0.74], "volume_per_cation_site_A3": 22.34, "density_g_per_cm3": 5.415, "by_element": {"Ga": {"coordination": 3.9, "bond_A": 1.939, "bader_charge_e": 1.66, "born_charge_11_33_e": [2.63, 2.76], "shift_against_N_pm_per_MV_per_cm": 0.25, "shift_against_N_pm_per_percent_of_strain": 0.83}, "Si": {"coordination": 3.9, "bond_A": 1.777, "bader_charge_e": 3.14, "born_charge_11_33_e": [3.15, 3.22], "shift_against_N_pm_per_MV_per_cm": 0.15, "shift_against_N_pm_per_percent_of_strain": 0.55}, "Mg": {"coordination": 3.9, "bond_A": 2.03, "bader_charge_e": 1.7, "born_charge_11_33_e": [1.86, 1.99], "shift_against_N_pm_per_MV_per_cm": 0.24, "shift_against_N_pm_per_percent_of_strain": 1.23}, "N": {"coordination": 3.7, "bond_A": 1.914, "bader_charge_e": -1.85, "born_charge_11_33_e": [-2.6, -2.72]}}, "largest_shear_stress_that_the_held_shape_leaves_GPa": 0.7, "effective_polar_frequency_11_33_per_cm": [556, 536], "ions'_part_of_the_permittivity_33": {"linear": 5.25, "between fields of ±1 MV/cm": 5.24}, "with_the_ions_clamped": {"e33_C_per_m2": -0.75, "C33_GPa": 462}, "ions'_part_of_e33_C_per_m2": {"linear": 1.63, "between strains of ±0.5%": 1.63}}}}, "changes": {"from": "GaN, stress-free", "the wurtzite phase's static permittivity along c": {"r²SCAN+rVV10": 0.0, "r²SCAN": 0.01, "PBEsol": 0.04, "LDA": 0.08, "HSE06": 0.06, "methods_agree_on_the_sign": "too close to tell"}, "the wurtzite phase's e33, in C/m²": {"r²SCAN+rVV10": 0.09, "r²SCAN": 0.08, "PBEsol": 0.11, "LDA": 0.12, "HSE06": 0.08, "methods_agree_on_the_sign": "yes"}, "the wurtzite phase's d33 with its plane clamped, in pm/V": {"r²SCAN+rVV10": 0.43, "r²SCAN": 0.41, "PBEsol": 0.52, "LDA": 0.52, "HSE06": 0.4, "methods_agree_on_the_sign": "yes"}, "the wurtzite phase's thickness coupling kt², in %": {"r²SCAN+rVV10": 0.6, "r²SCAN": 0.5, "PBEsol": 0.6, "LDA": 0.7, "HSE06": 0.5, "methods_agree_on_the_sign": "yes"}, "the wurtzite phase's C33, in GPa": {"r²SCAN+rVV10": -34, "r²SCAN": -34, "PBEsol": -34, "LDA": -37, "HSE06": -34, "methods_agree_on_the_sign": "yes"}}, "r²SCAN+rVV10_structure_of_the_wurtzite_phase": {"cell_A": [[9.503, 0.0, 0.0], [0.0, 10.973, 0.0], [0.0, 0.0, 10.282]], "fractional_positions": {"Ga": "0.0009 0.9934 0.0001; 0.1719 0.2507 0.9978; 0.0010 0.1673 0.2508; 0.1649 0.4150 0.2527; 0.0031 0.9983 0.5027; 0.1703 0.2492 0.5030; 0.0013 0.1669 0.7497; 0.1678 0.4174 0.7422; 0.0015 0.4987 0.9986; 0.9959 0.6647 0.2504; 0.1699 0.9195 0.2517; 0.0005 0.5017 0.5018; 0.1622 0.7508 0.5011; 0.0010 0.6684 0.7505; 0.1681 0.9121 0.7525; 0.3338 0.1653 0.2477; 0.4984 0.4180 0.2506; 0.4967 0.2496 0.5040; 0.3306 0.5004 0.9996; 0.4986 0.7476 0.9969; 0.5016 0.9223 0.2530; 0.5031 0.7508 0.4985; 0.4989 0.9124 0.7524; 0.8329 0.2518 0.9986; 0.6655 0.1682 0.2497; 0.6641 0.0007 0.5037; 0.8328 0.2467 0.5015; 0.6612 0.1704 0.7502; 0.8326 0.4164 0.7471; 0.6691 0.4972 0.9987; 0.8302 0.7523 0.9983; 0.8288 0.9201 0.2546; 0.6652 0.5004 0.4998; 0.8340 0.7522 0.5016; 0.6679 0.6663 0.7471; 0.8340 0.9180 0.7514", "Si": "0.1702 0.7464 0.0010; 0.4988 0.2566 0.0007; 0.3356 0.6600 0.2495; 0.3303 0.4996 0.4976; 0.8348 0.4174 0.2530; 0.6674 0.6632 0.2533", "Mg": "0.3372 0.9992 0.9910; 0.3333 0.0001 0.5049; 0.3365 0.1669 0.7518; 0.4983 0.4182 0.7456; 0.3326 0.6679 0.7454; 0.6645 0.0031 0.9955", "N": "0.9982 0.9986 0.1897; 0.1656 0.2528 0.1880; 0.0009 0.1678 0.4380; 0.1759 0.4252 0.4397; 0.0015 0.0004 0.6912; 0.1598 0.2537 0.6874; 0.0016 0.1643 0.9422; 0.1667 0.4186 0.9362; 0.9870 0.4933 0.1940; 0.1805 0.7375 0.1825; 0.9974 0.6651 0.4352; 0.1604 0.9101 0.4344; 0.9981 0.5018 0.6886; 0.1581 0.7501 0.6842; 0.0123 0.6697 0.9516; 0.1609 0.8945 0.9482; 0.3347 0.9981 0.1916; 0.5023 0.2566 0.1778; 0.3337 0.1756 0.4324; 0.4868 0.4272 0.4381; 0.3315 0.9920 0.7018; 0.5060 0.2501 0.6831; 0.3494 0.1837 0.9520; 0.4992 0.4129 0.9547; 0.3305 0.5093 0.1927; 0.5012 0.7264 0.1992; 0.3309 0.6533 0.4238; 0.5067 0.9110 0.4364; 0.3258 0.5001 0.6627; 0.5088 0.7479 0.6810; 0.3202 0.6683 0.9490; 0.5043 0.9038 0.9377; 0.6678 0.0032 0.1931; 0.8323 0.2673 0.1931; 0.6654 0.1700 0.4361; 0.8340 0.4162 0.4245; 0.6680 0.0019 0.6925; 0.8337 0.2501 0.6892; 0.6538 0.1866 0.9445; 0.8363 0.4187 0.9379; 0.6814 0.5051 0.2004; 0.8167 0.7430 0.1933; 0.6695 0.6643 0.4230; 0.8333 0.9176 0.4420; 0.6753 0.5037 0.6823; 0.8346 0.7502 0.6895; 0.6672 0.6608 0.9396; 0.8391 0.9131 0.9379"}}, "run_times": ["one phase's search with PET-MAD, and its r²SCAN+rVV10 relaxations in our DFT code, 2 runs (96 atoms): 148 to 212 s each on 8 vCPUs (AMD EPYC).", "r²SCAN+rVV10 relaxations and responses to fields and strains, for 1 phase, in our DFT code (96 atoms): 126 s on one H200.", "the phases relaxed again in r²SCAN, in our DFT code, with steps from PET-MAD (96 atoms): 48 s on 8 vCPUs (AMD EPYC).", "r²SCAN relaxations and responses to fields and strains, for 1 phase, in our DFT code (96 atoms): 74 s on one H200.", "the phases relaxed again in PBEsol, in our DFT code, with steps from PET-MAD (96 atoms): 45 s on 8 vCPUs (AMD EPYC).", "PBEsol relaxations and responses to fields and strains, for 1 phase, in our DFT code (96 atoms): 82 s on one H200.", "the phases relaxed again in LDA, in our DFT code, with steps from PET-MAD (96 atoms): 59 s on 8 vCPUs (AMD EPYC).", "LDA relaxations and responses to fields and strains, for 1 phase, in our DFT code (96 atoms): 69 s on one H200.", "HSE06 relaxations and responses to fields and strains, for 1 phase, in our DFT code (96 atoms): 216 s on one H200."]}